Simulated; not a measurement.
{"formula": "Sr2La4As3N2", "space_group": "I4/mmm", "property": "orbital make-up of the electronic states", "method": {"name": "r²SCAN+rVV10, with Löwdin's projections of the states", "program": "our DFT code", "known_error": "In our tests on 61 crystals, our DFT code and VASP agreed within 0.05 eV on a centre and 1 point on a share nine times in ten, but another choice of orbitals often changes a share by 10 to 60% of itself, and typically moves a centre by 0.1 eV, or by 0.3 for an early metal's d and 0.7 for a metal's p."}, "notes": ["Our DFT code projects the states on free atoms' orbitals, made orthogonal by Löwdin's method, and our own script averages over energy, so counts and shares are approximate.", "A shell's centre is the mean energy of the middle 80% of its filled states, over all its element's atoms, and its marks are the means around their 10% and 90% points. Its count includes its share of the bonds, so a formally empty shell has one too.", "What a shell has below the lowest energy that is counted, as in the 2s bands of N, O and F, is left out, so its count can be short.", "Energies are from the Fermi level, and states are counted down to −12 eV, or −17 for As 4s. A shell may have gaps between its marks, so its centre is a mean and needn't be a level. Weight in a distant band can pull a mark far out, and the centre too.", "Densities of states are of both spins, and are converged to about 5%, except beside narrow peaks and in dips. Those at the Fermi level are averaged over about 0.1 eV, so beside a steep edge they take in its tail.", "The rest of the states lies in shells that aren't named, such as most elements' outer s, or in no orbital, as between the atoms. Most metals' empty p shells aren't projected on, so their neighbours' counts and shares take in part of that weight.", "The empty d shell of Sr is projected on for the shares, and not for the counts.", "The d shells of Sr and La are wide enough to take in part of the neighbours' states, so their weight in the filled states and at the Fermi level can be too high.", "The f shell of La is empty in the free atom, so its count is mixed in from other states, and its weight in the filled states and at the Fermi level depends much on the projection."], "structure": {"cell": {"a": 4.864, "c": 24.868}, "sites": [["Sr", "4e", 0, 0, 0.2995], ["La", "8g", 0, 0.5, 0.0834], ["As", "2a", 0, 0, 0], ["As", "4e", 0, 0, 0.172], ["N", "4e", 0, 0, 0.4007]], "relaxed_in": "r²SCAN+rVV10", "starting_structure": "a calculated one from the Alexandria database"}, "values": {"filled_shells": {"La 5d": {"electrons_per_atom": 1.7, "centre_eV": -2.76, "lower_mark_eV": -6.3, "upper_mark_eV": -0.8}, "La 4f": {"electrons_per_atom": 0.2, "centre_eV": -2.14, "lower_mark_eV": -3.7, "upper_mark_eV": -1.2}, "As 4s": {"electrons_per_atom": 1.6, "centre_eV": -10.34, "lower_mark_eV": -10.7, "upper_mark_eV": -10.2}, "As 4p": {"electrons_per_atom": 4.2, "centre_eV": -2.32, "lower_mark_eV": -3.3, "upper_mark_eV": -1.6}, "N 2p": {"electrons_per_atom": 4.0, "centre_eV": -2.66, "lower_mark_eV": -3.7, "upper_mark_eV": -1.6}}, "states_at_the_fermi_level_per_eV_per_atom": 0.24, "mean_states_per_eV_per_atom_in_ranges_from_the_fermi_level": {"−1.5 to 0 eV": 0.14, "−0.3 to 0 eV": 0.21, "0 to 0.3 eV": 0.25, "0 to 1.5 eV": 0.43}, "shares_at_the_fermi_level_percent": {"La 5d": 76, "As 4p": 8, "La 4f": 6, "Sr 4d": 3, "N 2p": 2, "the rest": 4}, "states_at_the_fermi_level_per_eV_per_atom_of_its_element": {"Sr 4d": 0.044, "La 5d": 0.5, "La 4f": 0.041, "As 4s": 0.001, "As 4p": 0.07, "N 2p": 0.024}}, "ground_state": {"method": "r²SCAN+rVV10", "program": "our DFT code", "energy_above_hull_meV_per_atom": 70, "magnetic_order": "none"}, "notes_on_the_results": {"notes": ["Within 1.5 eV of the Fermi level the density of states, per eV and atom and averaged over about 0.1 eV, is highest (1.24) at the upper end of that range. Unaveraged, it is under 0.002, as in a gap or a very light band, from about −1.09 to −0.64 eV."]}, "run_times": {"this_property": ["Our DFT code, r²SCAN+rVV10 single point with density of states, 2 runs (11 atoms, 8×8×8 k-mesh, 14×14×14 k-mesh for the density of states): 41 to 50 s each on 16 vCPUs (AMD EPYC).", "Of these, the runs added for the analysis of the shells (methods run: r²SCAN+rVV10) used 13 vCPU-minutes.", "Of these, the runs added for the analysis of the Fermi level (methods run: r²SCAN+rVV10) used 11 vCPU-minutes.", "A calculation may also rest on runs that weren't added for it."]}}